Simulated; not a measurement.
{"film": "amorphous In–Ga–Zn oxide (In:Ga:Zn = 5:1:6)", "defect": "one added H", "method": "Plane-wave PAW DFT in VASP 6.6.1, with the potentials In_d, Ga_d_GW, Zn, O and H, at 450 eV, in a periodic amorphous cell of about 72 metal atoms, made self-consistent at the one k-point (¼, ¼, ¼). Each run begins with a rough one in PBEsol, which in a charged cell gives a BRMIX warning, as it starts from neutral atoms. Every run is a single point at a structure that r²SCAN relaxed in our DFT code, in a cell that a learned potential had quenched. A defect's structure is a minimum from a search about one site. It needn't be the lowest there, nor its charge the stable one. The cell has one defect for about 100 O, and a uniform background cancels any charge. Its O are matched to the perfect film's by the least movement, which also names any vacant site, and a distance from the defect is from the nearest of that site and its H. r²SCAN and LAK are meta-GGAs, and HSE06 is a screened hybrid. A shift is a core electron's binding energy, as XPS sees it, less its element's mean in the perfect cell. An initial-state shift has no hole, and is that of the depth of r²SCAN's 1s level, for the metals too. A shift with the hole comes from the cost in total energy of taking an electron from one atom's O 1s, In 3d, Ga 2p or Zn 2p shell and out of the cell, while the valence electrons relax, without spin, and the atoms and the other core electrons are held. That cost less the 1s level's depth is set against its mean over eight O, or two atoms of that metal, drawn at random from the perfect cell, and the difference is added to the initial-state shift. A defect's cell is aligned with the perfect one on the levels of the half of the atoms that lie furthest from the defect. The atoms described are any hydroxyl's O, the nearest metal to any H on metal and, where electrons are trapped, the nearby metal or pair of metals whose spheres gain most s electrons in r²SCAN. Beside an H, those must also match the metals that hold the electrons in our DFT code. If that leaves no O or no metal, the most changed one is added, which is that within 4 Å whose 1s level the defect moves most, up or down. In, Ga and Zn count as bonded to O within 2.65, 2.35 and 2.5 Å, and to H within 2.45, 2.2 and 2.25, and H to O within 1.3.", "film's_making": "The film is modelled by 7 cubic, periodic and stoichiometric cells of 162 atoms, with no surface and no hydrogen of their own. A learned potential cooled each from a melt, at 10 K/ps from 1,900 to 700 K, at no pressure. 1 more of this film's cells was dropped for beginning to crystallise. r²SCAN relaxed the cells to zero pressure, though a cube keeps a shear stress of about 1 GPa, and aged them: it put a vacancy (neutral, and +2) or a proton at each O, or a hydride beside each metal atom, relaxed, undid that and relaxed again, and kept any form that was over 0.04 eV lower with no O–O or metal–metal bond. A wider search can still find lower ones. A sputtered or ALD film isn't made so, and its structure may differ.", "known_errors": "An initial-state shift can have the wrong sign beside a defect: in our first 450 or so defects, r²SCAN's hole added 0.4 to 1.0 eV at a hydroxyl, and took 0.3 to 1.0 eV from a metal with trapped electrons, 0.2 ± 0.1 from a hydride's metal and 0.1 ± 0.2 from an O beside a vacancy. Beside a charged defect that was alone, with no free carriers, the shifts would be roughly 0.2 eV higher for each positive charge and lower for each negative one, which can be 100% of them, and that isn't added. The few drawn atoms leave the zero of the shifts with a hole unsure by about 0.04 eV, or 8% of a shift of 0.5 eV. In five defects' cells, a cutoff of 600 eV or four k-points moved r²SCAN's shifts by at most 0.01 eV, or 2% of their mean size. Between gases, such shifts were within about 5% of those of PySCF with all electrons, though each metal had only two or three gases. No larger cell was tried, and no second code has repeated a film.", "lab_check": "Against hydroxyls' measured O 1s shifts in eight crystalline hydroxides and oxyhydroxides, r²SCAN's were 14% (0.16 eV) off on average, mostly too small, which passes our bar of 25%. LAK's and HSE06's were 12% off. In amorphous InGaZnO₄, ZnGa₂O₄ and ZnAl₂O₄, seven separations of O 1s from a metal's line, less the same in that metal's own oxide, were 92% (0.23 eV) off in r²SCAN, which misses that bar, though the sources themselves scatter by 0.1 to 0.3 eV. The shifts of metal–metal bonds in GaSe and InSe had the right sign and were 33% too small, but are too few for a test. No shift at a vacancy or a hydride was checked.", "series": "XPS shifts: added H atoms in amorphous In–Ga–Zn oxide (In:Ga:Zn = 5:1:6)", "cell": {"name": "cell 5, site 123", "atoms_with_no_defect": "In30 Ga6 Zn36 O90", "side_Å": 12.78, "film's_density_g/cm³": 6.14}, "charge": "+1", "hydrogen_is": "a hydroxyl", "atoms_within_4_Å_of_the_defect_or_described_below,_by_their_numbers_in_this_cell,_xyz_in_Å": "H 162: 0.00 0.00 0.00; O 139: 0.50 0.37 0.75; O 86: 1.13 0.36 -2.03; O 123: -2.30 0.48 0.34; In 28: 2.15 1.28 -0.48; In 21: -1.13 1.09 2.02; In 10: 1.91 -1.13 1.49; Ga 32: -2.38 -0.67 -1.11; O 91: 1.63 -2.18 -0.55; O 159: -0.73 2.59 -1.06; O 72: -1.67 -2.34 -0.64; Zn 46: -0.52 1.41 -2.56; Zn 40: 0.01 -3.18 0.21; O 109: 0.34 -2.53 2.06; O 151: -1.97 0.14 -2.68; In 4: 1.49 -1.62 -2.62; O 127: 3.36 0.35 0.94; O 143: 1.99 3.23 0.33; O 92: 0.21 2.31 3.04; O 108: -1.37 -0.13 3.73; O 125: 1.75 -0.42 3.55", "atoms": [{"line": "O 1s of atom 139", "is": "a hydroxyl's O", "neighbours_(and_how_many_O_each_metal_has)": "In at 2.19 Å (5 O), In at 2.19 Å (6 O), In at 2.25 Å (5 O); H at 0.969 Å", "from_the_defect_Å": 0.97, "in_the_perfect_film": "In at 2.05 Å (5 O), In at 2.07 Å (6 O), In at 2.08 Å (5 O)", "moved_from_there_Å": 0.11, "initial-state_shift_in_r²SCAN_eV": 1.27, "of_which_the_change_from_the_perfect_film_eV": 1.89, "shift_with_the_hole_eV": {"r²SCAN": 2.09, "LAK": 2.26, "HSE06": 2.12}}, {"line": "In 3d of atom 28", "is": "the most changed metal within 4 Å", "neighbours": "O at 2.08, 2.08, 2.11, 2.12 and 2.25 Å; nearest metal Zn at 3.07 Å", "from_the_defect_Å": 2.55, "in_the_perfect_film": "O at 2.08, 2.10, 2.15, 2.15 and 2.15 Å; nearest metal In at 3.01 Å", "moved_from_there_Å": 0.14, "initial-state_shift_in_r²SCAN_eV": 0.28, "of_which_the_change_from_the_perfect_film_eV": 0.3, "shift_with_the_hole_eV": {"r²SCAN": 0.31, "LAK": 0.32, "HSE06": 0.36}}], "other_atoms_within_4_Å": {"columns": "the atom (and its neighbours), its distance from the defect in Å, its initial-state shift in r²SCAN, and the change in that from the perfect film, in eV", "rows": ["O 86 (In2Zn2) 2.35 -0.04 0.16", "O 123 (In2Ga, was In3Ga) 2.38 -0.40 0.06", "In 21 (5 O) 2.56 -0.09 0.27", "In 10 (6 O) 2.68 -0.23 0.02", "Ga 32 (4 O) 2.71 -0.23 0.02", "O 91 (In2Zn2) 2.77 0.04 0.00", "O 159 (InZn2) 2.89 -0.52 0.02", "O 72 (In2GaZn) 2.94 0.04 -0.13", "Zn 46 (4 O) 2.97 -0.32 0.05", "Zn 40 (4 O) 3.18 0.01 -0.12", "O 109 (In2GaZn) 3.28 -0.30 -0.38", "O 151 (GaZn2) 3.33 -0.01 -0.02", "In 4 (5 O) 3.42 0.25 0.03", "O 127 (In3Zn) 3.51 0.02 0.18", "O 143 (InGaZn2) 3.81 1.07 0.09", "O 92 (In2Zn) 3.83 -0.41 0.01", "O 108 (In3Zn) 3.97 0.29 -0.01", "O 125 (In3Zn) 3.98 0.04 -0.11"]}, "initial-state_shifts_in_r²SCAN_of_the_cell's_89_O_other_than_a_hydroxyl's": {"mean_change_from_the_perfect_film_of_the_12_within_4_Å_eV": -0.01, "greatest_eV": {"here": 1.07, "at_the_same_sites_in_the_perfect_film": 0.98}, "number_over_+0.8_eV": {"here": 3, "at_the_same_sites_in_the_perfect_film": 3}}, "rough_addition_to_the_shifts_beside_the_defect_if_it_were_alone,_with_no_background_or_free_carriers,_as_a_point_charge_in_the_film's_calculated_static_permittivity_eV": 0.19, "mean_seconds_for_one_hole_on_16_vCPUs,_with_the_last_two_starting_from_r²SCAN's_orbitals": {"the start in PBEsol": 216, "r²SCAN": 417, "LAK": 493, "HSE06": 2438}, "run_times": ["r²SCAN ground state, with core levels and field gradients, in VASP, 2 runs (162 to 163 atoms): 504 to 633 s each on 16 vCPUs (AMD EPYC, Intel Xeon).", "single points with a core hole in r²SCAN, then LAK, then HSE06, in VASP, 2 runs (163 atoms): 3,538 to 3,595 s each on 16 vCPUs (AMD EPYC, Intel Xeon).", "LAK ground state, with core levels and field gradients, in VASP (163 atoms): 1,244 s on 16 vCPUs (AMD EPYC).", "HSE06 ground state, with core levels and field gradients, in VASP (163 atoms): 2,970 s on 16 vCPUs (Intel Xeon)."]}